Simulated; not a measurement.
{"formula": "YbNiAl2", "space_group": "Cmcm", "property": "altermagnetism and spin splitting", "method": {"name": "r²SCAN", "program": "dft", "known_error": "Its classing of a given order agreed with a second analysis for all 137 antiferromagnets in our tests, so it is as sure as the calculated order and structure."}, "notes": ["In the calculated order, spins are opposed in all of the Yb–Yb pairs at 3.66 Å and in none at 4.01 Å. The real crystal's pattern can be another.", "The values leave out spin–orbit coupling.", "The remaining notes are on the crystal's structure and ground state.", "r²SCAN binds trivalent Yb too weakly, by about 0.6 eV for each Yb atom beyond its usual error, and divalent YbCl₂ by 0.4, in our tests against measurement. It also puts Yb's filled 4f levels too high, which narrows the gap of a compound of divalent Yb or closes it."], "caution": "The crystal's structure or ground state is in some doubt; see the notes after the results.", "values": {"is_altermagnet": false, "largest_spin_moment_within_a_sphere_μB": 0.29}, "structure": {"cell": {"a": 4.012, "b": 10.07, "c": 6.962}, "sites": [["Yb", "4c", 0, 0.0556, 0.25], ["Ni", "4c", 0, 0.7817, 0.25], ["Al", "8f", 0, 0.3375, 0.0558]], "relaxed_in": "r²SCAN", "starting_structure": "a measured one from the Crystallography Open Database"}, "ground_state": {"method": "r²SCAN", "program": "dft", "energy_above_hull_meV_per_atom": 0, "magnetic_order": "antiferromagnetic", "kind_of_order_is_decided_in_this_method": false}, "notes_on_the_results": {"notes": ["It isn't an altermagnet, since a translation takes one spin's atoms to the other's, which makes the two spins' bands the same at every k-point. None of the orders that were searched is one.", "The remaining notes are on the crystal's structure and ground state.", "The magnetic order is undecided, since the lowest states are too close to rank with confidence. DFT often gives a metal weak moments that the real one lacks, so this one's may not be real.", "Spin–orbit coupling takes the ground state's density of states at the Fermi level from 1.26 to 2.29 per eV per atom. So large a change may come from a sharp peak, and is then unreliable.", "Spin–orbit coupling takes the ground state's largest spin moment from 0.29 to 0.17 μB."]}}